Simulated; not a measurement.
{"formula": "RbCu2ICl2", "space_group": "P2_1/m", "property": "band gap", "method": {"name": "HSE06, without phonons or spin–orbit coupling, but for the values that name the coupling", "program": "dft", "known_error": "In our tests on 80 compounds of Cu or Ag, HSE06 missed the measured gap by 0.35 eV on average, and was usually too narrow."}, "notes": ["The change that spin–orbit coupling makes to the gap is from HSE06 made self-consistent with it."], "values": {"band_gap_eV": 3.53, "gap_type": "direct", "valence_top_at": "Γ", "conduction_bottom_at": "Γ", "least_direct_gap_eV": 3.53, "band_gap_with_spin_orbit_eV": 3.45, "least_direct_gap_with_spin_orbit_eV": 3.45}, "structure": {"cell": {"a": 7.373, "b": 5.271, "c": 8.494, "beta": 110.8}, "sites": [["Rb", "2e", 0.1718, 0.25, 0.3654], ["Cu", "4f", 0.3897, 0.5015, 0.8473], ["I", "2e", 0.721, 0.25, 0.9269], ["Cl", "2e", 0.1103, 0.25, 0.7241], ["Cl", "2e", 0.6213, 0.25, 0.3865]], "relaxed_in": "r²SCAN+rVV10", "starting_structure": "a calculated one, made by putting other elements into a structure from the Materials Project or the Crystallography Open Database and relaxing it with the learned potential PET-OMat"}, "ground_state": {"method": "r²SCAN+rVV10", "program": "dft", "energy_above_hull_meV_per_atom": 0, "band_gap_eV": 2.45, "band_gap_with_spin_orbit_eV": 2.4, "magnetic_order": "none"}, "run_times": {"this_property": ["HSE06 single point with band energies (12 atoms, 45 k-points, bands at 7 k-points): 46 s on 16 vCPUs (Intel Xeon).", "HSE06 single point (12 atoms, 18 k-points): 14 s on 16 vCPUs (AMD EPYC).", "HSE06+SOC single point (12 atoms, 18 k-points): 41 s on 16 vCPUs (AMD EPYC).", "Together these used 27 vCPU-minutes."]}}